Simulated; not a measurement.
{"formula": "K3NaCr2O8", "space_group": "P-3m1", "property": "dielectric response", "method": {"name": "r²SCAN perturbation theory, at 0 K", "program": "dft", "known_error": "In our tests against measurements, in r²SCAN, electronic permittivities under 5, in transition metals' compounds, were typically 10% off (4 crystals), and static ones under 20 were 4% off (85, mostly measured at room temperature)."}, "notes": ["The indices and the reflectance, at normal incidence, hold well below the gap and above the vibrations, and the polarisability is by Clausius and Mossotti's relation. A single permittivity is a mean over directions, and the single index and the reflectance follow from the mean electronic permittivity. The principal indices are listed lowest first, and the birefringence is their spread.", "Tensors have x along a and y in the plane of a and b, and a Born tensor is that of the atom at its site's listed position, with a row for each direction of the field. An element's sites are numbered in the structure's order.", "The listed frequencies are harmonic, at Γ and transverse, with each degenerate set given once. Stability away from Γ wasn't calculated.", "The remaining notes are on the crystal's structure and ground state.", "In a chromate or an alkali metal's vanadate, the gap in r²SCAN can be too wide, as four were by 15 to 23% in our tests."], "values": {"static_permittivity": 8.56, "electronic_permittivity": 2.71, "ionic_permittivity": 5.85, "refractive_index": 1.65, "principal_refractive_indices": [1.642, 1.642, 1.657], "birefringence": 0.014, "reflectance_below_the_gap": 0.06, "electronic_polarisability_Å3_per_formula_unit": 19.0, "static_permittivity_tensor": [[10.2, 0, 0], [0, 10.2, 0], [0, 0, 5.33]], "electronic_permittivity_tensor": [[2.7, 0, 0], [0, 2.7, 0], [0, 0, 2.74]], "born_charges_e": [{"site": "K1", "mean": 1.21, "tensor": [[1.34, 0, 0], [0, 1.34, 0], [0, 0, 0.95]]}, {"site": "K2", "mean": 1.21, "tensor": [[1.11, 0, 0], [0, 1.11, 0], [0, 0, 1.42]]}, {"site": "Na", "mean": 1.43, "tensor": [[1.44, 0, 0], [0, 1.44, 0], [0, 0, 1.4]]}, {"site": "Cr", "mean": 2.76, "tensor": [[2.71, 0, 0], [0, 2.71, 0], [0, 0, 2.85]]}, {"site": "O1", "mean": -1.19, "tensor": [[-0.53, 0, 0], [0, -0.53, 0], [0, 0, -2.5]]}, {"site": "O2", "mean": -1.37, "tensor": [[-1.94, 0.65, -0.53], [0.65, -1.18, 0.31], [-0.5, 0.29, -0.98]]}], "infrared_active_frequencies_cm-1": [35, 106, 121, 131, 167, 212, 232, 354, 400, 417, 914, 915, 976], "permittivity_that_each_adds": [2.26, 0.56, 1.47, 0.11, 0.36, 0.42, 0.25, 0.01, 0.02, 0.02, 0.24, 0.02, 0.09], "other_optical_frequencies_cm-1": [56, 84, 100, 102, 118, 129, 172, 358, 405, 417, 902, 921, 988], "highest_polar_longitudinal_frequency_cm-1": 1030}, "measured": ["Measured: highest zone-centre phonon 943.5 cm⁻¹ (powder, 297 K, infrared absorption).", "Measured: refractive index 1.728 (at 589 nm, middle principal value).", "Measured: refractive index 1.7361 (hexagonal, at 589 nm, along c).", "Measured: refractive index 1.736 (at 589 nm, greatest principal value)."], "structure": {"cell": {"a": 5.814, "c": 7.478}, "sites": [["K", "1a", 0, 0, 0], ["K", "2d", "1/3", "2/3", 0.3386], ["Na", "1b", 0, 0, 0.5], ["Cr", "2d", "1/3", "2/3", 0.7762], ["O", "2d", "1/3", "2/3", 0.9928], ["O", "6i", 0.1802, 0.8198, 0.6983]], "relaxed_in": "r²SCAN", "starting_structure": "a measured one from the Crystallography Open Database"}, "ground_state": {"method": "r²SCAN", "program": "dft", "energy_above_hull_meV_per_atom": 0, "magnetic_order": "none"}, "notes_on_the_results": {"notes": ["Of the 5.85 that the ions add to the mean permittivity, 2.26 comes from the vibration at 35 cm⁻¹ (kinetic energy 54% O and 44% K), 1.47 from that at 121 cm⁻¹ (75% K and 15% O) and 0.56 from that at 106 cm⁻¹ (51% O and 47% K). The polar vibrations' mean frequency, weighted by what each adds and taken over inverse squares, is 54 cm⁻¹.", "The lowest optical vibration's kinetic energy is 54% O and 44% K, and the highest one's 67% O and 33% Cr.", "The structure's symmetry forbids piezoelectricity."]}, "run_times": {"this_property": ["r²SCAN DFPT Γ-point phonons, permittivity and Born charges with their ground state (14 atoms, 48 k-points, further k-points of its own for the field's response): 19 s on 16 vCPUs (AMD EPYC)."]}}